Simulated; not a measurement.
{"formula": "Au5ZnIn", "space_group": "Cmcm", "property": "Mössbauer parameters", "of": {"nucleus": "197Au"}, "method": {"name": "r²SCAN", "program": "dft", "known_error": "Those of linear gold(I) were 11 to 38% too small, and those of square-planar gold(III) up to 1.9 mm/s off, most of all where the measured one is near zero."}, "notes": ["Spin–orbit coupling is left out, which can move the gradients at and beside Au and In. In our tests it moved some heavy elements' by next to nothing, and Bi's in Bi₂Se₃ by over half."], "caution": "Some of these results are doubtful; see the notes after them.", "structure": {"cell": {"a": 7.346, "b": 6.535, "c": 10.578}, "sites": [["Au", "4c", 0, 0.073, 0.25], ["Au", "16h", 0.1972, 0.3665, 0.106], ["Zn", "4a", 0, 0, 0], ["In", "4c", 0, 0.6564, 0.25]], "relaxed_in": "r²SCAN", "starting_structure": "a calculated one from the Alexandria database"}, "values": {"sites": {"Au1": {"isomer_shift_mm_per_s": null, "quadrupole_splitting_mm_per_s": 0.53, "Vzz_1e21_V_per_m2": 5.01, "asymmetry": 0.03, "Vzz_axis": "along a"}, "Au2": {"isomer_shift_mm_per_s": null, "quadrupole_splitting_mm_per_s": -1.16, "Vzz_1e21_V_per_m2": -9.95, "asymmetry": 0.78, "Vzz_axis": "at 20° to its shortest bond (to Zn)"}}}, "ground_state": {"method": "r²SCAN", "program": "dft", "energy_above_hull_meV_per_atom": 23, "magnetic_order": "none"}, "notes_on_the_results": {"notes": ["The parameters are for atoms at rest. Velocities are for the γ ray of 77.3 keV. The splitting has the sign of eQVzz, for the ground level's tabulated quadrupole moment Q of +547 mb (Stone, IAEA, INDC(NDS)-0833, 2021). A site's number counts its element's sites in the structure's order.", "At Au1 the isomer shift comes out as +0.47 mm/s.", "At Au1, a coarser mesh of k-points changes the quadrupole splitting by 0.07 mm/s.", "At Au2 the isomer shift comes out as +0.96 mm/s.", "By Löwdin's projections in the DFT code, Au1's d orbitals hold 9.74 electrons, and dxy + dx²−y² − (dxz + dyz)/2 − dz² is −0.05, with z along the axis of Vzz; Au2's d orbitals hold 9.74 electrons, and dxy + dx²−y² − (dxz + dyz)/2 − dz² is +0.01, with z along the axis of Vzz. These counts move charge from anions to cations, so they compare only between sites with like neighbours, and to about 0.03 electron. A positive imbalance makes Vzz more positive, but uneven p orbitals, which aren't counted, often outweigh it.", "The isomer shift is against a source in Pt, from the density at the nucleus by a straight line that is fitted to the measured shifts of 12 sites. It misses those by nearly a fifth of their range, so the shift isn't given as a value."]}, "run_times": {"this_property": ["r²SCAN single point with electric field gradients (14 atoms, 726 k-points): 2.5 min on 4 vCPUs (Intel Xeon).", "r²SCAN single point with electric field gradients on a coarser k-mesh as a check (14 atoms, 400 k-points): 91 s on 4 vCPUs (Intel Xeon).", "r²SCAN single point (14 atoms, 400 k-points): 20 s on 16 vCPUs (AMD EPYC).", "Together these used 21 vCPU-minutes."]}}